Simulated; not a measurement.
{"formula": "BaMg2Ge2", "space_group": "I4/mmm", "property": "Seebeck coefficient against doping and temperature", "of": {"carriers": "electrons"}, "method": {"name": "Boltzmann equation at a constant relaxation time, on HSE06's bands with spin–orbit coupling, as our own script fitted them to its levels and r²SCAN's", "program": "The DFT code and BoltzTraP2 26.3.1", "known_error": "In our tests on five undoped semimetals at 300 K, it had the wrong sign in two, and missed the measured coefficients by 8 to 79 μV/K, while it gave another, Fe₂VAl, a false gap of about 1 eV. In later tests with the DFT code on ScAs and WSi₂, whose bands overlap by over 1 eV, it had the right signs, and missed their small coefficients by up to 7 μV/K. Our only test on a doped crystal whose bands overlap by over 0.1 eV in r²SCAN was Cu₃SbSe₄, which is really a semiconductor, and there it missed measured coefficients by up to 370 μV/K."}, "notes": ["BoltzTraP2 interpolated the bands from 698 k-points that symmetry leaves distinct, and misses further points near the edges by about 5 meV.", "Each mass is that of one parabolic band with as many electrons and the same conductivity or Seebeck coefficient. Those are of the electrons alone, and count the undoped crystal's own among them.", "The values without an axis are for grains of all orientations side by side.", "While one sign of carrier conducts, the coefficient depends on how the relaxation time changes with energy, and not on its length. The second set of values has scattering in proportion to the density of states, which in doped crystals missed measurements by more, nearly always falling short, and sometimes had the wrong sign. Among undoped semimetals it had the measured sign in CoSi, NbP, NbAs, TaAs and ScAs, but on r²SCAN's bands not in Fe₂VAl.", "Doping only moves the Fermi level in the static crystal's bands, which is crude at 10²¹ per cm³. Phonon drag and polarons are left out, and whether the crystal can be so doped or so heated isn't calculated."], "caution": "Some of these results are doubtful; see the notes after them.", "structure": {"cell": {"a": 4.666, "c": 11.353}, "sites": [["Ba", "2a", 0, 0, 0], ["Mg", "4d", 0, 0.5, 0.25], ["Ge", "4e", 0, 0, 0.3839]], "relaxed_in": "r²SCAN", "starting_structure": "a measured one from the Crystallography Open Database"}, "values": {"net_doping_per_cm3": [1e+18, 1e+19, 1e+20, 1e+21], "seebeck_coefficient_microvolt_per_K": {"300 K": [0, 0, -2, -25], "600 K": [-4, -4, -9, -53], "900 K": [-15, -15, -21, -68]}, "seebeck_coefficient_with_scattering_by_density_of_states_microvolt_per_K": {"300 K": [10, 10, 8, 8], "600 K": [15, 15, 15, 10], "900 K": [18, 18, 18, 6]}, "seebeck_coefficient_by_axis_microvolt_per_K": {"a": {"300 K": [6, 6, 4, -12], "600 K": [12, 12, 9, -19], "900 K": [15, 15, 12, -20]}, "c": {"300 K": [-14, -14, -15, -44], "600 K": [-37, -38, -43, -95], "900 K": [-73, -74, -81, -123]}}, "conductivity_over_relaxation_time_1e18_per_ohm_m_s": {"300 K": [73, 73, 73, 89], "600 K": [77, 77, 77, 97], "900 K": [85, 85, 86, 110]}, "conductivity_over_relaxation_time_by_axis_1e18_per_ohm_m_s": {"a": {"300 K": [74, 74, 73, 77], "600 K": [78, 78, 77, 81], "900 K": [84, 84, 83, 85]}, "c": {"300 K": [70, 70, 72, 110], "600 K": [75, 75, 78, 130], "900 K": [87, 88, 91, 150]}}, "undoped_seebeck_coefficient_microvolt_per_K": {"300 K": 0, "600 K": -4, "900 K": -15}, "undoped_seebeck_coefficient_with_scattering_by_density_of_states_microvolt_per_K": {"300 K": 10, "600 K": 15, "900 K": 18}, "undoped_seebeck_coefficient_by_axis_microvolt_per_K": {"a": {"300 K": 6, "600 K": 12, "900 K": 15}, "c": {"300 K": -14, "600 K": -37, "900 K": -73}}, "undoped_conductivity_over_relaxation_time_1e18_per_ohm_m_s": {"300 K": 73, "600 K": 77, "900 K": 85}, "undoped_conductivity_over_relaxation_time_by_axis_1e18_per_ohm_m_s": {"a": {"300 K": 74, "600 K": 78, "900 K": 84}, "c": {"300 K": 70, "600 K": 75, "900 K": 87}}, "undoped_carriers_of_each_sign_per_cm3": {"300 K": 3.6e+20, "600 K": 4e+20, "900 K": 4.9e+20}, "fermi_level_above_the_conduction_band_bottom_eV": {"300 K": [0.29, 0.3, 0.31, 0.45], "600 K": [0.29, 0.29, 0.31, 0.43], "900 K": [0.28, 0.28, 0.3, 0.42]}, "conductivity_mass_in_electron_masses": {"300 K": [0.32, 0.32, 0.32, 0.38], "600 K": [0.34, 0.34, 0.34, 0.38], "900 K": [0.36, 0.36, 0.36, 0.39]}, "seebeck_mass_in_electron_masses": {"300 K": [0.95, 0.95, 0.97, 1.5], "600 K": [1.0, 1.0, 1.1, 1.7], "900 K": [1.3, 1.3, 1.3, 1.8]}, "highest_power_factor_over_relaxation_time_1e10_W_per_m_K2_s": {"300 K": 5.8, "600 K": 27, "900 K": 50}, "doping_at_that_power_factor_per_cm3": {"300 K": 1e+21, "600 K": 1e+21, "900 K": 1e+21}, "seebeck_coefficient_at_that_power_factor_microvolt_per_K": {"300 K": -25, "600 K": -53, "900 K": -68}, "overlap_of_these_bands_eV": 0.54}, "ground_state": {"method": "r²SCAN", "program": "dft", "energy_above_hull_meV_per_atom": 0, "magnetic_order": "none"}, "notes_on_the_results": {"notes": ["The bands are r²SCAN's, corrected by a fit to HSE06's own levels at 46 k-points. Near the edges the fit misses a point that is left out of it by about 8 meV, on average.", "The bands have an overlap of 0.54 eV, against an overlap of 0.56 eV in r²SCAN with spin–orbit coupling. A narrow gap or an overlap can change much with the method, and these results with it.", "Within 0.3 eV of their bottom, the conduction bands have minima at the zone-boundary point k = (0.5, 0.5, 0.5) (2 valleys) and at a point near k = (0, 0, 0.62) (2 valleys, 0.15 eV higher). Here k is in the reciprocal axes of the conventional cell. Valleys with a barrier of under 15 meV between them count as one.", "If the real crystal has a gap, even HSE06 may leave it too narrow or closed, since the structure was relaxed without one, which can move the bonds that set it.", "The undoped crystal's own electrons and holes change the coefficient by 10 μV/K or more up to 10²¹ per cm³ at 300 K, up to 10²¹ at 600 K and up to 10²¹ at 900 K, and the second set's often at heavier doping and lower temperature too. Those values hang on the overlap, and on giving electrons and holes the same relaxation time.", "The undoped values hang on the overlap, and the coefficient above all on the assumption that electrons and holes have the same relaxation time. At 600 and 900 K the two sets disagree even in its sign, so the bands alone don't settle it.", "The highest power factor is sought among the dopings of 10¹⁷ to 10²¹ per cm³ that give the coefficient the carriers' own sign, and leave the Fermi level within 0.5 eV of the overlap. At 300, 600 and 900 K it is still rising at one of those limits. At 300, 600 and 900 K its coefficient is under 100 μV/K in size, so the carriers' own conduction of heat would leave a poor thermoelectric."]}, "run_times": {"this_property": ["r²SCAN+SOC single point with band energies, 10 runs (5 atoms, 400 k-points): from 7 s (bands at 38 k-points) to 24 s (bands at 132 k-points) on 16 vCPUs (AMD EPYC), summing to 2.1 min.", "Gaussian-process model of a hybrid's correction to the bands, 3 runs: 2 s each on 4 vCPUs (AMD EPYC), summing to 6 s.", "HSE06+SOC single point with band energies, 2 runs (5 atoms, 75 k-points, light settings): 4.6 min (bands at 15 k-points) and 6.8 min (bands at 19 k-points) on 16 vCPUs (AMD EPYC).", "BoltzTraP2, band interpolation and Boltzmann transport (5 atoms, 5 bands, 698 irreducible k-points): 20 s on 4 vCPUs (AMD EPYC).", "BoltzTraP2, band interpolation and search for valleys (5 atoms, 5 bands, 698 irreducible k-points): 19 s on 4 vCPUs (AMD EPYC).", "Together these used 3.7 vCPU-hours."]}}